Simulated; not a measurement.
{"film": "Rh", "face": "Rh(111)", "precursor": "Rh(C2H4)2(acac)", "co_reactants": ["(CH3)3CNH2"], "abbreviations": {"Hacac": "acetylacetone (enol), C5H8O2", "acac": "acetylacetonate, C5H7O2"}, "about": "A calculated cycle of thermal atomic layer deposition (ALD), in growth on one face of the film itself, so it says nothing of nucleation on another material. Its values are calculated, and use a measurement only where they say so. The precursor and the process may never have been tried, and volatility wasn't calculated. * marks an adsorbed species, (g) a gas and (s) a solid. Formulas show which atoms are joined, and no multiple bonds.", "caveat": "In rev-vdW-DF2's tests of this slab with Cl, CO and an adatom, a finer k-mesh than the energies' moved an energy of adsorption by up to 0.01 eV (0.6%), a wider cell (where the site was the same) by 0.04 eV (2.1%), and more held layers by 0.06 eV (3.0%), where the percentages are of those energies' mean size. The clean slab has no moment in rev-vdW-DF2, but r²SCAN+rVV10 has a magnetic state that is 3 meV an atom lower, which isn't used.", "series": ["Thermal ALD on Rh(111) with (CH3)3CNH2, in which the metal's precursor changes", "Thermal ALD on Rh(111) from Rh(C2H4)2(acac), in which the co-reactant changes", "Thermal ALD from Rh(C2H4)2(acac) and (CH3)3CNH2, in which the film or its face changes"], "conditions": "Rh(C2H4)2(acac) at 10 Pa for 2 s, then (CH3)3CNH2 at 100 Pa for 10 s, each followed by 5 s in vacuum.", "method": {"slab": "The slab was cut from the crystal at rev-vdW-DF2's lattice (a = 3.811 Å), and is 6.6 Å thick, with its lowest 50% of atoms held.", "dft": "Plane-wave PAW DFT in our DFT code. Each adsorbed fragment and each step was calculated alone on a slab about 11 to 14 Å wide. Learned potentials proposed poses and paths, and rev-vdW-DF2 gave the structures and the adsorbates' harmonic vibrations. r²SCAN+rVV10, optB88-vdW and RPBE are single points on those. optB88-vdW is close kin to rev-vdW-DF2, so their agreement shows little. RPBE has no dispersion, and can leave a molecule unbound on those structures, which acts as a false barrier to its landing, so its kinetics means little for bulky precursors.", "network": "The steps were listed by rule: the loss of each ligand, the scissions of small fragments, chosen transfers of H and of ligands, and the ways to volatile products. A step outside that list may be faster. A metal complex or silane that any of our cycles doses is taken only in the pose in which it lands, even where a step makes it on the face. Some have a form that is lower by 0.2 to about 2 eV, so such a step can be far too slow. A larger ligand breaks down only by the one or two routes that a rough search with the learned potential PET-MAD found easiest, and takes H in one order. That choice matters: for one Ru precursor, adding other cycles' carbon fragments cut the growth 7 to 600 times, and the precursor's own deposition thousands of times.", "rates": "Harmonic transition-state theory, on the adsorbates' own modes less a saddle's lowest, with those under 50 cm⁻¹ raised to that, and ideal gases with their full entropy. There's no tunnelling, and equivalent paths count once. Diffusion and a molecule's landing in its adsorbed state are assumed to have no barrier. An atom joins or leaves a solid, with no barrier, as a bare adatom. On a flat face a lone one usually lies well above the solid, so the last ligand may leave more easily at a real step or island. A metal atom can also do so with one of the face's O, as at a kink, and in a further run with one halogen. Either can give etching, which may or may not be real. Where DFT's layers of a compound film's own elements, or of Al or Zn, gather into islands, atoms also pass straight between those and the solids, which can speed etching as well as growth, though a step's values are a lone adatom's. Other atoms first have to leave theirs.", "simulation": "Our own mean-field rate equations, with 15 sites a nm² and nothing fitted to measurements, ran from the clean face for up to 100 cycles. Residues can go on building up for thousands, so even a growth that isn't marked as still changing may later fall, or stop. By-products never return, one with a metal, Si or B but no C or H leaves no faster than its vapour pressure in that functional allows (where it isn't also a reactant, and the calculated solids and 100 Pa of O2 can make it up; RPBE's is often many powers of ten above the others', and can give false etching), and the face keeps its structure. In a cycle, residues stay on top and block the face, and a solid that their chemical potentials favour is only noted. The precursor was also run by itself, on the steps that all its cycles on this face share, and once more with its metal's carbides, nitrides, oxides and phosphides free to grow and one atomic layer of the film within reach. Any carbon of its own can also become graphite, with no barrier, in a third such run, and in no other. In those three its own O, and its N except on a nitride, are crowded as its other fragments are. No other solid has a surface of its own, so the model can miss the growth of an oxide that ends a real window. The cycles ended sooner only where they repeated exactly, or were very slow to integrate. Any others are marked as still changing if their deposit varied by over 5% plus 0.005 atoms a nm² in the last 30, unless they swing. A swing's mean can depend on the time steps. Bare foreign adatoms that are under 1e-20 a site name no solid, unless the face also holds islands of them, or bare carbon chains.", "crowding": "A fragment's binding weakens as in DFT's layers of it, or of one with the same two or more atoms other than H, and steeply beyond the densest, which a small cell can make too sharp for a large ligand. Any other, and NH3, is raised by the layer's spreading pressure times its van der Waals footprint, and if it's volatile by at most its binding. Any attraction in DFT's layers is left out, unless single atoms gather into islands. A gas with a calculated vapour pressure counts as volatile above 1e-4 Pa, a sharp switch that can itself start or stop the growth. Only this cycle's own layers lend their curves, so another cycle on this face may crowd the same fragment differently. A molecule that may lie on top of the layer takes almost no room, so one that evaporates slowly can pile up past a layer. A metal complex's saddle is raised as its reactants are, and any other by the mean of its two sides. There are no hydrogen bonds between unlike species, so NH3 and H2O are hindered too much. In 5678 of our rev-vdW-DF2 calculations of a fragment or a saddle in a layer of another, made after this rule was chosen, the mean rise was 0.52 eV, and 0.80 eV by this rule, whose mean error was 0.50 eV (77% of the rises' mean size). 40% of those layers were of O, CO, Cl or F, and 75% on pure metals. A full layer can jam, since a step's products need their whole size in it, which can give a false lack of growth. Growth can be very sensitive to those sizes: making one residue 7% smaller cut one cycle's a hundredfold, and giving fragments that differ only in H their own sizes, in place of one, moved some onsets by over 200 K, in several functionals alike. The model also assumes that H crowds only H, that bare metal atoms crowd only each other, that a co-reactant's own O, N, halogen, Si, B, Al or Zn species crowd only each other (but for O beside a halide or oxide precursor), and that all the rest crowd each other. In DFT's layers those groups do crowd each other. The assumption stands in for a real layer's defects and for reactions on top of it, so the groups' amounts can add up to more than a real face holds. One further run has a single group. Where a layer was calculated in two cells, and its lone fragment binds more strongly in the wider one than in the narrower, that gain is left out, as is any smaller repulsion."}, "checks_against_measurements": ["This model missed our pass mark against published processes (70% of each outcome right, and temperatures within 50 K, better than guessing their median and 75% in order). So did an earlier version, whose cases guided its changes. It ran at its own doses, on flat faces, and is fitted to no case, but wasn't built blind to any. Growth counted, self-limited or not, at any temperature that the paper tried, unless one foreign solid stayed favoured. The figures are rev-vdW-DF2's. Its new cases are too few for a pass. Of 6 processes that grew the metal, it grew it in 3, but all of those are just old cases with one more dose. In 6 that grew an oxide or a nitride, it grew no metal, but nothing else either. For 7 precursors, its temperatures of decomposition were a mean 219 K from the published ones (42% of the absolute temperature; +162 K with its sign), or 120 K (23%; +40 K) if their carbon can become graphite, against 85 K for guessing their median. Many of the published ones are only upper bounds, and one is disputed. On the old cases, which are no test of the changes, it grew the metal in 19 of the 24 that did (RPBE in 4, and rev-vdW-DF2 in 2 if every adsorbate crowds every other), and wrongly in 3 of the 11 that didn't. It was off by 78 K (16%; +58 K) in 18 lowest reported temperatures of growth, against 47 K for guessing, and by 267 K (50%; +255 K) in 8 of decomposition, or 126 K (24%; +37 K) with graphite, against 86 K. Temperatures outside 50 to 650 °C count as those ends, and without graphite 9 of the 15 precursors didn't decompose below 650 °C. Most of the processes that grew the metal burn the ligands of Ru, Rh or Ir, and none confirms the model's growth from a chloride, or of a silicide or an aluminide.", "Against the tabulated enthalpies of 26 whole reactions of 12 precursors (halides, carbonyls and RuO₄), for each molecule of precursor, the mean absolute error was 1.57 eV (47% of the mean size) in rev-vdW-DF2, 1.59 (47%) in r²SCAN+rVV10, 1.94 (57%) in optB88-vdW and 1.76 (52%) in RPBE. Every one was too far uphill in every method, so the methods' spread doesn't show this error. VASP repeated three of them in all but RPBE, and was a further 0.05 to 0.36 eV uphill (2% to 13% of the error). In rev-vdW-DF2, 93 differences between them of over 0.3 eV (5.1 on average) were 15% off, and 95% had the right sign. So rev-vdW-DF2 missed our pass mark (0.5 eV and 15%). For 3 that burn two precursors' ligands, the mean absolute error was 5.53 eV (8.9% of the mean size) in rev-vdW-DF2, 4.46 (7.1%) in r²SCAN+rVV10, 5.67 (9.1%) in optB88-vdW and 4.88 (7.8%) in RPBE. So rev-vdW-DF2 missed our pass mark (the same).", "Against 15 barriers of small molecules on Ru, Rh, Ir and NiAl, derived from measurements (three are those of functionals that match molecular beams, one of them RPBE), the mean absolute error was 0.41 eV (46% of the mean size) in rev-vdW-DF2, 0.50 (55%) in r²SCAN+rVV10, 0.35 (39%) in optB88-vdW and 0.16 (18%) in RPBE. On average rev-vdW-DF2 put the 7 from the gas 0.56 eV (77%) too low, the 5 splittings on the surface 0.29 eV (31%) too low and the 3 recombinations 0.28 eV (22%) too high. In rev-vdW-DF2, 29 differences between them of over 0.2 eV (0.87 on average) were 58% off, and 86% had the right sign. So rev-vdW-DF2 missed our pass mark (0.2 eV and 25%, with differences under 50% off and 85% right in sign). RPBE met it. Trends between faces are barely tested. No measured case had a halogen, a precursor or a large ligand, or was on Mo or a silicide.", "Against 9 binding energies of H, O and small molecules on Ru, Rh and Ir, derived from measurements, the mean absolute error was 0.33 eV (29% of the mean size) in rev-vdW-DF2, 0.49 (43%) in r²SCAN+rVV10, 0.33 (29%) in optB88-vdW and 0.29 (25%) in RPBE. In rev-vdW-DF2, all of them were too strong. RPBE's error is mostly that of NH₃ and two alkanes, which it binds too weakly or not at all. In rev-vdW-DF2, 7 differences between them of over 0.2 eV (0.61 on average) were 25% off, and 100% had the right sign. So rev-vdW-DF2 missed our pass mark (0.2 eV and 25%, with differences under 50% off and 85% right in sign). Trends between faces are barely tested. No measured case had a halogen, a precursor or a large ligand, or was on Mo or a compound."], "this_network": {"fragments": 103, "steps": {"with a saddle": 157, "with an estimated top": 1}, "layers": 18}, "how_steps_are_given": "Each functional's list is the reaction energy and the barrier (electronic, in eV), and log10 of the rate constant per second at 200, 300 and 400 °C. All are for the bare face, and count from reactants that lie apart, so crowding changes them. A rate is the constant times each reactant's coverage, and a landing's is for one site at its dose's pressure. The bonds and the prefactor are rev-vdW-DF2's, and the prefactor goes with the electronic barrier at 300 °C. The lists of fastest steps rank only scissions, chosen transfers and desorption, and not additions or most other reverse steps, which may be faster.", "cycle": {"simulation": "rev-vdW-DF2's at 400 °C", "outcome": "no growth of Rh, with solid C favoured", "route": "A closed route for one unit of film, which doesn't run at any useful rate. It's pieced together from the commonest steps in any of that simulation's cycles, with a preference for taking up a co-reactant and for ordinary by-products.", "net": {"reaction": "Rh(C2H4)2(acac)(g) + 2 (CH3)3CNH2(g) → Rh(s) + 2 CH2CNH(g) + 2 CH2CO(g) + 9/2 C2H6(g)", "electronic energy, and free energy at 200, 300 and 400 °C with each gas at 1 bar, in eV": {"rev-vdW-DF2": [4.25, -0.65, -1.55, -2.43], "r²SCAN+rVV10": [4.74, -0.17, -1.07, -1.95], "optB88-vdW": [4.19, -0.71, -1.61, -2.5], "RPBE": [2.54, -2.36, -3.26, -4.15]}, "agreement": "The functionals agree on the sign at 300 °C, where they differ by up to 2.19 eV, or 117% of its mean size.", "by_other_methods": {"about": "Enthalpy at 298 K, partly from measurement. The gases and the solid's free atoms are in each method, in Gaussians, with rev-vdW-DF2's vibrations. The atoms condense by their elements' measured enthalpies of sublimation (CRC Handbook, 2000), and a compound forms from its elements in rev-vdW-DF2. It has no spin–orbit coupling, whose lowering of a heavy atom would put deposition further downhill. No rate or simulation uses it. Against the tabulated enthalpies of 12 reductions of gaseous halides and oxides by H₂, the mean absolute error was 0.46 eV (20% of the mean size) in ωB97M-V, 0.55 (23%) in ωB97M(2) and 0.35 (15%) in CCSD(T). So ωB97M-V missed our pass mark (0.5 eV and 15%). On the 26 reactions by which the slabs' methods were checked, the mean absolute error was 0.72 eV (21% of the mean size) in ωB97M-V, 0.85 (25%) in ωB97M(2) and 0.32 (9.4%) in CCSD(T). On the 3 that burn ligands, the mean absolute error was 1.68 eV (2.7% of the mean size) in ωB97M-V, 1.68 (2.7%) in ωB97M(2) and 0.32 (2.1%) in CCSD(T) (on the 1 that gave a value). No scored case had Rh or Ir.", "enthalpy_at_25_°C_eV": {"CCSD(T)": 4.13, "ωB97M-V": 3.49, "ωB97M(2)": 4.17}}}, "doses": [{"dose": "Rh(C2H4)2(acac)", "sum": "Rh(C2H4)2(acac)(g) + 16/3 CH3C(C)C* → Rh(s) + 2 CH2CO(g) + 9/2 C2H6(g) + 26/3 C2*", "steps": [{"step": "Rh(C2H4)2(acac)(g) → Rh(C2H4)2(acac)*", "rev-vdW-DF2": [-2.46, 0.0, 3.7, 3.7, 3.6], "r²SCAN+rVV10": [-3.12, 0.0, 3.7, 3.7, 3.6], "optB88-vdW": [-2.48, 0.0, 3.7, 3.7, 3.6], "RPBE": [0.47, 0.47, -8.3, -7.4, -6.8]}, {"step": "Rh(C2H4)2(acac)* → Rh(C2H4)2* + acac*", "rev-vdW-DF2": [0.0, 0.45, 9.1, 9.9, 10.5], "r²SCAN+rVV10": [0.02, 0.56, 7.9, 8.9, 9.7], "optB88-vdW": [0.07, 0.45, 9.0, 9.9, 10.5], "RPBE": [-0.17, 0.38, 9.8, 10.5, 11.0], "bonds_at_the_saddle": "Rh–O 2.90 Å", "log10_prefactor": 13.9}, {"step": "acac* → CH3C(O)CHC(CH2)O* + H*", "rev-vdW-DF2": [-0.29, 0.39, 10.5, 11.1, 11.4], "r²SCAN+rVV10": [-0.41, 0.32, 11.2, 11.6, 11.9], "optB88-vdW": [-0.25, 0.46, 9.8, 10.4, 10.9], "RPBE": [-0.26, 0.43, 10.1, 10.7, 11.2], "bonds_at_the_saddle": "C–H 1.42 Å", "log10_prefactor": 14.5}, {"step": "CH3C(O)CHC(CH2)O* → CH2C(O)CHC(CH2)O* + H*", "rev-vdW-DF2": [-0.4, 0.26, 10.7, 10.9, 11.1], "r²SCAN+rVV10": [-0.52, 0.2, 11.3, 11.4, 11.6], "optB88-vdW": [-0.29, 0.39, 9.3, 9.8, 10.2], "RPBE": [-0.12, 0.52, 7.9, 8.7, 9.2], "bonds_at_the_saddle": "C–H 1.44 Å", "log10_prefactor": 13.2}, {"step": "CH2C(O)CHC(CH2)O* → CH2C(O)CHC(CH)O* + H*", "rev-vdW-DF2": [0.54, 1.13, 3.2, 5.1, 6.4], "r²SCAN+rVV10": [0.63, 1.24, 2.0, 4.1, 5.5], "optB88-vdW": [0.62, 1.2, 2.4, 4.4, 5.8], "RPBE": [0.38, 0.99, 4.7, 6.3, 7.4], "bonds_at_the_saddle": "C–H 1.58 Å", "log10_prefactor": 15.0}, {"step": "CH2C(O)CHC(CH)O* → CH2C(O)CHCO* + CH*", "rev-vdW-DF2": [-0.68, 0.52, 7.8, 8.7, 9.4], "r²SCAN+rVV10": [-0.86, 0.52, 7.8, 8.7, 9.4], "optB88-vdW": [-0.59, 0.6, 7.0, 8.1, 8.8], "RPBE": [-0.45, 0.65, 6.4, 7.6, 8.4], "bonds_at_the_saddle": "C–C 1.82 Å", "log10_prefactor": 13.3}, {"step": "Rh(C2H4)2* → Rh(C2H4)* + C2H4*", "rev-vdW-DF2": [-0.11, 0.09, 11.3, 11.4, 11.5], "r²SCAN+rVV10": [-0.08, 0.11, 11.2, 11.4, 11.5], "optB88-vdW": [-0.11, 0.11, 11.2, 11.3, 11.4], "RPBE": [-0.23, 0.16, 10.7, 10.9, 11.1], "bonds_at_the_saddle": "Rh–C 2.60 Å", "log10_prefactor": 12.3}, {"step": "CH2C(O)CHCO* → CH2C(CH)O* + CO*", "rev-vdW-DF2": [-0.26, 0.82, 5.4, 6.9, 7.9], "r²SCAN+rVV10": [-0.28, 0.91, 4.4, 6.1, 7.3], "optB88-vdW": [-0.23, 0.81, 5.5, 7.0, 8.0], "RPBE": [-0.44, 0.6, 7.7, 8.8, 9.6], "bonds_at_the_saddle": "C–C 1.83 Å", "log10_prefactor": 14.1}, {"step": "CH2C(CH)O* → CH2C(C)O* + H*", "rev-vdW-DF2": [-0.1, 0.45, 10.3, 10.9, 11.4], "r²SCAN+rVV10": [-0.17, 0.56, 9.1, 10.0, 10.6], "optB88-vdW": [-0.02, 0.47, 10.1, 10.8, 11.3], "RPBE": [-0.04, 0.23, 12.6, 12.9, 13.1], "bonds_at_the_saddle": "C–H 1.55 Å", "log10_prefactor": 14.9}, {"step": "CH2C(C)O* → CH2CO* + C*", "rev-vdW-DF2": [-0.29, 0.55, 8.4, 9.3, 10.0], "r²SCAN+rVV10": [-0.39, 0.65, 7.3, 8.5, 9.3], "optB88-vdW": [-0.27, 0.54, 8.5, 9.4, 10.1], "RPBE": [-0.27, 0.39, 10.1, 10.8, 11.2], "bonds_at_the_saddle": "C–C 1.99 Å", "log10_prefactor": 14.2}, {"step": "CH3C(C)C* → CH3CC* + C*", "times": "16/3", "rev-vdW-DF2": [0.06, 1.07, 2.7, 4.6, 6.0], "r²SCAN+rVV10": [-0.09, 1.06, 2.7, 4.7, 6.0], "optB88-vdW": [0.11, 1.07, 2.7, 4.6, 6.0], "RPBE": [0.15, 1.09, 2.4, 4.4, 5.8], "bonds_at_the_saddle": "C–C 2.13 Å", "log10_prefactor": 14.0}, {"step": "Rh(C2H4)* → Rh* + C2H4*", "rev-vdW-DF2": [0.35, 0.52, 6.8, 7.7, 8.4], "r²SCAN+rVV10": [0.32, 0.46, 7.4, 8.2, 8.8], "optB88-vdW": [0.35, 0.52, 6.7, 7.7, 8.3], "RPBE": [0.61, 0.83, 3.4, 4.9, 6.0], "bonds_at_the_saddle": "Rh–C 2.78 Å", "log10_prefactor": 12.3}, {"step": "CH3CC* → CH3C* + C*", "times": "16/3", "rev-vdW-DF2": [-0.58, 0.71, 5.2, 6.5, 7.4], "r²SCAN+rVV10": [-0.7, 0.67, 5.6, 6.8, 7.7], "optB88-vdW": [-0.57, 0.7, 5.3, 6.5, 7.4], "RPBE": [-0.54, 0.72, 5.1, 6.4, 7.3], "bonds_at_the_saddle": "C–C 2.32 Å", "log10_prefactor": 12.7}, {"step": "CH3C* → CH2C* + H*", "times": "16/3", "rev-vdW-DF2": [0.23, 0.87, 4.5, 5.9, 6.9], "r²SCAN+rVV10": [0.14, 0.82, 5.0, 6.4, 7.3], "optB88-vdW": [0.3, 0.96, 3.5, 5.1, 6.2], "RPBE": [0.42, 1.05, 2.5, 4.3, 5.5], "bonds_at_the_saddle": "C–H 1.61 Å", "log10_prefactor": 13.6}, {"step": "CH2C* → CHC* + H*", "times": "17/6", "rev-vdW-DF2": [0.33, 1.2, 2.2, 4.2, 5.6], "r²SCAN+rVV10": [0.25, 1.17, 2.6, 4.5, 5.8], "optB88-vdW": [0.46, 1.34, 0.8, 3.0, 4.6], "RPBE": [0.49, 1.34, 0.8, 3.0, 4.6], "bonds_at_the_saddle": "C–H 1.48 Å", "log10_prefactor": 14.8}, {"step": "CHC* → C2* + H*", "times": "17/6", "rev-vdW-DF2": [0.56, 1.32, 0.6, 2.9, 4.5], "r²SCAN+rVV10": [0.49, 1.31, 0.7, 2.9, 4.5], "optB88-vdW": [0.6, 1.36, 0.2, 2.6, 4.2], "RPBE": [0.59, 1.35, 0.3, 2.6, 4.2], "bonds_at_the_saddle": "C–H 1.63 Å", "log10_prefactor": 14.5}, {"step": "CH2C* + H* → CH2CH*", "times": "5/2", "rev-vdW-DF2": [0.48, 0.61, 6.5, 7.7, 8.5], "r²SCAN+rVV10": [0.53, 0.65, 6.1, 7.3, 8.2], "optB88-vdW": [0.44, 0.61, 6.5, 7.7, 8.5], "RPBE": [0.45, 0.6, 6.6, 7.8, 8.6], "bonds_at_the_saddle": "C–H 1.48 Å", "log10_prefactor": 13.1}, {"step": "CH2CH* + H* → C2H4*", "times": "5/2", "rev-vdW-DF2": [0.07, 0.52, 7.1, 8.2, 8.9], "r²SCAN+rVV10": [0.17, 0.62, 6.1, 7.3, 8.2], "optB88-vdW": [-0.08, 0.48, 7.6, 8.6, 9.3], "RPBE": [-0.13, 0.49, 7.5, 8.5, 9.2], "bonds_at_the_saddle": "C–H 1.61 Å", "log10_prefactor": 12.8}, {"step": "C2H4* + H* → C2H5*", "times": "9/2", "rev-vdW-DF2": [0.37, 0.73, 5.0, 6.4, 7.4], "r²SCAN+rVV10": [0.46, 0.78, 4.5, 6.0, 7.0], "optB88-vdW": [0.28, 0.76, 4.7, 6.2, 7.2], "RPBE": [0.21, 0.71, 5.2, 6.5, 7.5], "bonds_at_the_saddle": "C–H 1.33 Å", "log10_prefactor": 12.8}, {"step": "C2H5* + H* → C2H6*", "times": "9/2", "rev-vdW-DF2": [0.0, 0.57, 7.1, 8.2, 9.0], "r²SCAN+rVV10": [0.09, 0.63, 6.4, 7.7, 8.5], "optB88-vdW": [-0.08, 0.59, 6.9, 8.0, 8.8], "RPBE": [-0.33, 0.52, 7.6, 8.6, 9.3], "bonds_at_the_saddle": "C–H 1.55 Å", "log10_prefactor": 13.2}, {"step": "C2H6* → C2H6(g)", "times": "9/2", "rev-vdW-DF2": [0.29, 0.29, 11.2, 11.6, 11.9], "r²SCAN+rVV10": [0.4, 0.4, 10.1, 10.7, 11.1], "optB88-vdW": [0.35, 0.35, 10.6, 11.1, 11.5], "RPBE": [-0.22, 0.0, 13.0, 13.1, 13.1], "log10_prefactor": 14.2}, {"step": "CO* + CH* → CHCO*", "rev-vdW-DF2": [1.19, 1.43, -1.9, 0.8, 2.6], "r²SCAN+rVV10": [1.33, 1.53, -3.0, -0.2, 1.8], "optB88-vdW": [1.13, 1.45, -2.1, 0.6, 2.5], "RPBE": [1.11, 1.42, -1.8, 0.8, 2.7], "bonds_at_the_saddle": "C–C 1.59 Å", "log10_prefactor": 13.3}, {"step": "CHCO* + H* → CH2CO*", "rev-vdW-DF2": [0.17, 0.66, 5.8, 7.1, 8.0], "r²SCAN+rVV10": [0.14, 0.7, 5.4, 6.8, 7.7], "optB88-vdW": [0.12, 0.67, 5.8, 7.1, 8.0], "RPBE": [0.26, 0.65, 5.9, 7.2, 8.1], "bonds_at_the_saddle": "C–H 1.54 Å", "log10_prefactor": 13.0}, {"step": "CH2CO* → CH2CO(g)", "times": "2", "rev-vdW-DF2": [1.78, 1.78, -0.5, 2.7, 4.9], "r²SCAN+rVV10": [2.08, 2.08, -3.7, 0.0, 2.6], "optB88-vdW": [1.71, 1.71, 0.2, 3.3, 5.4], "RPBE": [0.81, 0.81, 9.8, 11.2, 12.1], "log10_prefactor": 18.3}, {"step": "2 C* → C2*", "times": "35/6", "rev-vdW-DF2": [0.73, 1.74, -5.2, -2.0, 0.2], "r²SCAN+rVV10": [0.9, 1.87, -6.6, -3.1, -0.7], "optB88-vdW": [0.69, 1.71, -4.9, -1.7, 0.5], "RPBE": [0.64, 1.68, -4.6, -1.5, 0.7], "bonds_at_the_saddle": "C–C 2.29 Å", "log10_prefactor": 13.3}, {"step": "Rh* → Rh(s)", "reaction_energy_eV": {"rev-vdW-DF2": -1.55, "r²SCAN+rVV10": -1.62, "optB88-vdW": -1.47, "RPBE": -1.36}}]}, {"dose": "(CH3)3CNH2", "sum": "2 (CH3)3CNH2(g) + 26/3 C2* → 16/3 CH3C(C)C* + 2 CH2CNH(g)", "steps": [{"step": "(CH3)3CNH2(g) → (CH3)3CNH2*", "times": "2", "rev-vdW-DF2": [-1.44, 0.0, 5.0, 4.9, 4.9], "r²SCAN+rVV10": [-1.67, 0.0, 5.0, 4.9, 4.9], "optB88-vdW": [-1.51, 0.0, 5.0, 4.9, 4.9], "RPBE": [-0.32, 0.0, 3.5, 3.2, 2.9]}, {"step": "(CH3)3CNH2* → CH3C(CH2)(CH3)NH2* + H*", "times": "2", "rev-vdW-DF2": [-0.02, 0.64, 6.9, 7.9, 8.6], "r²SCAN+rVV10": [-0.12, 0.6, 7.3, 8.2, 8.9], "optB88-vdW": [0.07, 0.75, 5.7, 6.9, 7.7], "RPBE": [0.28, 0.92, 4.0, 5.5, 6.5], "bonds_at_the_saddle": "C–H 1.52 Å", "log10_prefactor": 13.5}, {"step": "CH3C(CH2)(CH3)NH2* → CH3C(CH)(CH3)NH2* + H*", "times": "2", "rev-vdW-DF2": [-0.26, 0.33, 10.4, 10.8, 11.2], "r²SCAN+rVV10": [-0.33, 0.29, 10.8, 11.2, 11.4], "optB88-vdW": [-0.15, 0.44, 9.2, 9.9, 10.3], "RPBE": [-0.12, 0.47, 8.9, 9.6, 10.1], "bonds_at_the_saddle": "C–H 1.57 Å", "log10_prefactor": 13.7}, {"step": "CH3C(CH)(CH3)NH2* → CH3C(C)(CH3)NH2* + H*", "times": "2", "rev-vdW-DF2": [-0.3, 0.32, 10.7, 11.2, 11.4], "r²SCAN+rVV10": [-0.38, 0.29, 11.0, 11.4, 11.7], "optB88-vdW": [-0.2, 0.39, 9.9, 10.5, 10.9], "RPBE": [-0.22, 0.41, 9.8, 10.4, 10.8], "bonds_at_the_saddle": "C–H 1.53 Å", "log10_prefactor": 14.0}, {"step": "CH3C(C)(CH3)NH2* → CH3C(C)CH3* + NH2*", "times": "2", "rev-vdW-DF2": [-0.24, 1.06, 4.6, 6.4, 7.7], "r²SCAN+rVV10": [-0.32, 1.16, 3.5, 5.5, 6.9], "optB88-vdW": [-0.25, 0.97, 5.5, 7.2, 8.3], "RPBE": [-0.17, 0.96, 5.6, 7.2, 8.4], "bonds_at_the_saddle": "C–N 2.56 Å", "log10_prefactor": 15.7}, {"step": "CH3C(C)CH3* → CH3C(C)CH2* + H*", "times": "2", "rev-vdW-DF2": [0.03, 0.7, 6.5, 7.6, 8.4], "r²SCAN+rVV10": [-0.02, 0.69, 6.7, 7.7, 8.5], "optB88-vdW": [0.11, 0.8, 5.5, 6.8, 7.7], "RPBE": [0.2, 0.86, 4.8, 6.2, 7.2], "bonds_at_the_saddle": "C–H 1.54 Å", "log10_prefactor": 13.8}, {"step": "CH3C(C)CH2* → CH3C(C)CH* + H*", "times": "2", "rev-vdW-DF2": [-0.02, 0.52, 8.8, 9.6, 10.2], "r²SCAN+rVV10": [-0.12, 0.47, 9.4, 10.1, 10.6], "optB88-vdW": [0.09, 0.63, 7.6, 8.6, 9.3], "RPBE": [0.07, 0.61, 7.9, 8.8, 9.5], "bonds_at_the_saddle": "C–H 1.58 Å", "log10_prefactor": 14.2}, {"step": "CH3C(C)CH* → CH3C(C)C* + H*", "times": "2", "rev-vdW-DF2": [0.2, 0.72, 6.6, 7.7, 8.5], "r²SCAN+rVV10": [0.15, 0.72, 6.7, 7.8, 8.6], "optB88-vdW": [0.28, 0.81, 5.7, 7.0, 7.9], "RPBE": [0.26, 0.8, 5.8, 7.1, 8.0], "bonds_at_the_saddle": "C–H 1.63 Å", "log10_prefactor": 14.1}, {"step": "C2* → 2 C*", "times": "13/3", "rev-vdW-DF2": [-0.73, 1.01, 2.3, 4.2, 5.5], "r²SCAN+rVV10": [-0.9, 0.97, 2.8, 4.5, 5.8], "optB88-vdW": [-0.69, 1.02, 2.2, 4.1, 5.4], "RPBE": [-0.64, 1.04, 2.0, 3.9, 5.2], "bonds_at_the_saddle": "C–C 2.29 Å", "log10_prefactor": 13.0}, {"step": "NH2* → NH* + H*", "times": "2", "rev-vdW-DF2": [-0.28, 0.91, 5.2, 6.6, 7.6], "r²SCAN+rVV10": [-0.34, 0.91, 5.1, 6.5, 7.6], "optB88-vdW": [-0.22, 0.98, 4.4, 6.0, 7.1], "RPBE": [-0.19, 1.01, 4.0, 5.7, 6.8], "bonds_at_the_saddle": "N–H 1.41 Å", "log10_prefactor": 14.6}, {"step": "NH* → H* + N*", "times": "2", "rev-vdW-DF2": [0.08, 1.17, 2.4, 4.3, 5.7], "r²SCAN+rVV10": [-0.01, 1.18, 2.2, 4.2, 5.6], "optB88-vdW": [0.15, 1.23, 1.8, 3.8, 5.3], "RPBE": [0.13, 1.2, 2.0, 4.0, 5.4], "bonds_at_the_saddle": "N–H 1.46 Å", "log10_prefactor": 14.6}, {"step": "C2* + H* → CHC*", "times": "13/3", "rev-vdW-DF2": [-0.56, 0.76, 5.5, 6.9, 7.9], "r²SCAN+rVV10": [-0.49, 0.82, 4.8, 6.4, 7.4], "optB88-vdW": [-0.6, 0.76, 5.5, 6.9, 7.9], "RPBE": [-0.59, 0.76, 5.5, 6.9, 7.9], "bonds_at_the_saddle": "C–H 1.63 Å", "log10_prefactor": 13.6}, {"step": "CHC* + H* → C2H2*", "rev-vdW-DF2": [-0.27, 0.7, 6.0, 7.3, 8.3], "r²SCAN+rVV10": [-0.17, 0.75, 5.4, 6.8, 7.8], "optB88-vdW": [-0.4, 0.7, 6.0, 7.3, 8.3], "RPBE": [-0.39, 0.7, 6.0, 7.3, 8.2], "bonds_at_the_saddle": "C–H 1.61 Å", "log10_prefactor": 13.5}, {"step": "C2H2* → 2 CH*", "rev-vdW-DF2": [-0.46, 0.68, 6.0, 7.1, 8.0], "r²SCAN+rVV10": [-0.57, 0.65, 6.3, 7.4, 8.2], "optB88-vdW": [-0.4, 0.73, 5.4, 6.7, 7.6], "RPBE": [-0.4, 0.72, 5.5, 6.8, 7.7], "bonds_at_the_saddle": "C–C 2.31 Å", "log10_prefactor": 13.1}, {"step": "CHC* + H* → CH2C*", "times": "10/3", "rev-vdW-DF2": [-0.33, 0.87, 4.1, 5.7, 6.8], "r²SCAN+rVV10": [-0.25, 0.92, 3.5, 5.2, 6.4], "optB88-vdW": [-0.46, 0.87, 4.0, 5.7, 6.8], "RPBE": [-0.49, 0.85, 4.3, 5.9, 7.0], "bonds_at_the_saddle": "C–H 1.48 Å", "log10_prefactor": 13.3}, {"step": "CH2C* + H* → CH3C*", "times": "10/3", "rev-vdW-DF2": [-0.23, 0.64, 6.2, 7.5, 8.4], "r²SCAN+rVV10": [-0.14, 0.68, 5.8, 7.1, 8.1], "optB88-vdW": [-0.3, 0.66, 6.1, 7.3, 8.2], "RPBE": [-0.42, 0.64, 6.3, 7.5, 8.4], "bonds_at_the_saddle": "C–H 1.61 Å", "log10_prefactor": 13.1}, {"step": "CH3C* + C* → CH3CC*", "times": "10/3", "rev-vdW-DF2": [0.58, 1.28, -0.8, 1.6, 3.3], "r²SCAN+rVV10": [0.7, 1.37, -1.7, 0.8, 2.6], "optB88-vdW": [0.57, 1.27, -0.6, 1.7, 3.4], "RPBE": [0.54, 1.26, -0.5, 1.8, 3.5], "bonds_at_the_saddle": "C–C 2.32 Å", "log10_prefactor": 12.9}, {"step": "CH3CC* + C* → CH3C(C)C*", "times": "10/3", "rev-vdW-DF2": [-0.06, 1.0, 2.2, 4.1, 5.4], "r²SCAN+rVV10": [0.09, 1.15, 0.6, 2.7, 4.2], "optB88-vdW": [-0.11, 0.96, 2.7, 4.5, 5.7], "RPBE": [-0.15, 0.94, 2.8, 4.6, 5.8], "bonds_at_the_saddle": "C–C 2.13 Å", "log10_prefactor": 12.9}, {"step": "C* + N* → CN*", "times": "2", "rev-vdW-DF2": [0.47, 1.88, -6.2, -2.8, -0.4], "r²SCAN+rVV10": [0.58, 2.05, -8.1, -4.3, -1.6], "optB88-vdW": [0.36, 1.87, -6.2, -2.8, -0.3], "RPBE": [0.3, 1.81, -5.5, -2.2, 0.2], "bonds_at_the_saddle": "C–N 1.84 Å", "log10_prefactor": 13.7}, {"step": "CN* + H* → CNH*", "times": "2", "rev-vdW-DF2": [-0.21, 0.86, 5.0, 6.6, 7.6], "r²SCAN+rVV10": [-0.03, 0.99, 3.7, 5.4, 6.7], "optB88-vdW": [-0.24, 0.87, 4.9, 6.5, 7.6], "RPBE": [-0.37, 0.85, 5.2, 6.7, 7.7], "bonds_at_the_saddle": "N–H 1.37 Å", "log10_prefactor": 14.1}, {"step": "CNH* + CH* → CHCNH*", "times": "2", "rev-vdW-DF2": [0.51, 1.26, -1.5, 0.9, 2.5], "r²SCAN+rVV10": [0.57, 1.28, -1.7, 0.7, 2.4], "optB88-vdW": [0.51, 1.32, -2.1, 0.4, 2.1], "RPBE": [0.62, 1.34, -2.3, 0.2, 2.0], "bonds_at_the_saddle": "C–C 1.87 Å", "log10_prefactor": 12.0}, {"step": "CHCNH* + H* → CH2CNH*", "times": "2", "rev-vdW-DF2": [-0.16, 0.57, 6.8, 7.9, 8.7], "r²SCAN+rVV10": [-0.12, 0.6, 6.4, 7.6, 8.4], "optB88-vdW": [-0.22, 0.56, 6.8, 7.9, 8.7], "RPBE": [-0.17, 0.56, 6.8, 7.9, 8.7], "bonds_at_the_saddle": "C–H 1.59 Å", "log10_prefactor": 12.9}, {"step": "CH2CNH* → CH2CNH(g)", "times": "2", "rev-vdW-DF2": [2.39, 2.39, -6.2, -2.0, 1.0], "r²SCAN+rVV10": [2.7, 2.7, -9.6, -4.7, -1.4], "optB88-vdW": [2.27, 2.27, -5.0, -0.9, 1.9], "RPBE": [1.25, 1.25, 5.9, 8.1, 9.6], "log10_prefactor": 19.0}]}]}, "competing_reactions": {"fastest_steps_of_each_reactant_and_ligand": {"Rh(C2H4)2(acac)*": [{"step": "Rh(C2H4)2(acac)* → Rh(CH3C(O)CHC(CH2)O)(C2H4)2* + H*", "rev-vdW-DF2": [-0.34, 0.45, 9.5, 10.1, 10.5], "r²SCAN+rVV10": [-0.42, 0.39, 10.1, 10.6, 10.9], "optB88-vdW": [-0.22, 0.54, 8.4, 9.2, 9.8], "RPBE": [-0.2, 0.55, 8.3, 9.1, 9.7], "bonds_at_the_saddle": "C–H 1.40 Å", "log10_prefactor": 14.0}, {"step": "Rh(C2H4)2(acac)* → Rh(C2H4)(acac)* + C2H4*", "note": "Its top is the highest of several saddles.", "rev-vdW-DF2": [-0.13, 0.38, 9.3, 10.0, 10.4], "r²SCAN+rVV10": [-0.14, 0.44, 8.7, 9.4, 10.0], "optB88-vdW": [-0.09, 0.43, 8.8, 9.6, 10.1], "RPBE": [-0.2, 0.51, 8.0, 8.9, 9.5], "bonds_at_the_saddle": "Rh–C 2.12 Å", "log10_prefactor": 13.3}, {"step": "Rh(C2H4)2(acac)* → Rh(C2H4)2* + acac*", "values": "as above"}, {"step": "Rh(C2H4)2(acac)* → Rh(C2H4)2(acac)(g)", "rev-vdW-DF2": [2.46, 2.46, -6.2, -1.6, 1.6], "r²SCAN+rVV10": [3.12, 3.12, -13.2, -7.4, -3.3], "optB88-vdW": [2.48, 2.48, -6.4, -1.8, 1.4], "RPBE": [-0.47, 0.0, 13.0, 13.1, 13.1], "log10_prefactor": 20.0}], "(CH3)3CNH2*": [{"step": "(CH3)3CNH2* → CH3C(CH2)(CH3)NH2* + H*", "values": "as above"}, {"step": "(CH3)3CNH2* → (CH3)3CNH2(g)", "rev-vdW-DF2": [1.44, 1.44, 2.5, 5.0, 6.7], "r²SCAN+rVV10": [1.67, 1.67, 0.0, 3.0, 5.0], "optB88-vdW": [1.51, 1.51, 1.7, 4.4, 6.2], "RPBE": [0.32, 0.32, 13.0, 13.1, 13.1], "log10_prefactor": 17.6}], "C2H4*": [{"step": "C2H4* → CH2CH* + H*", "rev-vdW-DF2": [-0.07, 0.45, 9.0, 9.5, 9.9], "r²SCAN+rVV10": [-0.17, 0.44, 9.0, 9.6, 10.0], "optB88-vdW": [0.08, 0.56, 7.8, 8.6, 9.1], "RPBE": [0.13, 0.62, 7.2, 8.1, 8.7], "bonds_at_the_saddle": "C–H 1.61 Å", "log10_prefactor": 13.5}, {"step": "C2H4* → C2H4(g)", "rev-vdW-DF2": [1.26, 1.26, 3.3, 5.4, 6.9], "r²SCAN+rVV10": [1.49, 1.49, 0.7, 3.3, 5.1], "optB88-vdW": [1.23, 1.23, 3.6, 5.7, 7.2], "RPBE": [0.51, 0.51, 11.2, 12.0, 12.5], "log10_prefactor": 16.5}, {"step": "C2H4* → 2 CH2*", "rev-vdW-DF2": [0.23, 1.23, 0.4, 2.6, 4.1], "r²SCAN+rVV10": [0.11, 1.25, 0.2, 2.4, 3.9], "optB88-vdW": [0.42, 1.32, -0.6, 1.7, 3.4], "RPBE": [0.47, 1.39, -1.3, 1.1, 2.8], "bonds_at_the_saddle": "C–C 1.97 Å", "log10_prefactor": 13.4}], "acac*": [{"step": "acac* → CH3C(O)CHC(CH2)O* + H*", "values": "as above"}]}, "the_precursor_alone": {"about": "One dose and purge of the precursor on the clean face at 400 °C, in rev-vdW-DF2's simulation.", "gases_given_off_less_taken_up_per_nm2": {"H2(g)": 11, "CO(g)": 4.7, "C2H4(g)": 3.1, "Rh(C2H4)2(acac)(g)": -2.4, "C2H2(g)": 0.052, "CH2CO(g)": 0.022}, "left_on_each_nm2": {"C2*": 4.1, "C*": 1.8, "CHC*": 0.056}, "one_of_its_routes": "Rh(C2H4)2(acac)(g) → Rh(s) + 2 C2H4(g) + 2 CO(g) + 7/2 H2(g) + 3/2 C2*", "steps": [{"step": "Rh(C2H4)2(acac)(g) → Rh(C2H4)2(acac)*", "values": "as above"}, {"step": "Rh(C2H4)2(acac)* → Rh(C2H4)2* + acac*", "values": "as above"}, {"step": "acac* → CH3C(O)CHC(CH2)O* + H*", "values": "as above"}, {"step": "CH3C(O)CHC(CH2)O* → CH2C(O)CHC(CH2)O* + H*", "values": "as above"}, {"step": "CH2C(O)CHC(CH2)O* → CH2C(O)CHC(CH)O* + H*", "values": "as above"}, {"step": "CH2C(O)CHC(CH)O* → CH2C(O)CHCO* + CH*", "values": "as above"}, {"step": "Rh(C2H4)2* → Rh(C2H4)* + C2H4*", "values": "as above"}, {"step": "CH2C(O)CHCO* → CH2C(CH)O* + CO*", "values": "as above"}, {"step": "CH2C(CH)O* → CH2C(C)O* + H*", "values": "as above"}, {"step": "CH2C(C)O* → CH2CO* + C*", "values": "as above"}, {"step": "Rh(C2H4)* → Rh* + C2H4*", "values": "as above"}, {"step": "CH2CO* → CHCO* + H*", "rev-vdW-DF2": [-0.17, 0.5, 9.6, 10.3, 10.8], "r²SCAN+rVV10": [-0.14, 0.56, 8.9, 9.7, 10.3], "optB88-vdW": [-0.12, 0.55, 9.0, 9.8, 10.4], "RPBE": [-0.26, 0.4, 10.6, 11.2, 11.6], "bonds_at_the_saddle": "C–H 1.54 Å", "log10_prefactor": 14.7}, {"step": "CHCO* → CO* + CH*", "rev-vdW-DF2": [-1.19, 0.24, 11.0, 11.4, 11.7], "r²SCAN+rVV10": [-1.33, 0.2, 11.4, 11.8, 12.0], "optB88-vdW": [-1.13, 0.32, 10.1, 10.7, 11.0], "RPBE": [-1.11, 0.31, 10.2, 10.8, 11.1], "bonds_at_the_saddle": "C–C 1.59 Å", "log10_prefactor": 13.5}, {"step": "C2H4* → C2H4(g)", "times": "2", "values": "as above"}, {"step": "CO* → CO(g)", "times": "2", "rev-vdW-DF2": [2.1, 2.1, -5.7, -1.9, 0.7], "r²SCAN+rVV10": [2.3, 2.3, -7.8, -3.7, -0.8], "optB88-vdW": [2.0, 2.0, -4.6, -1.0, 1.5], "RPBE": [1.58, 1.58, -0.2, 2.7, 4.6], "log10_prefactor": 16.6}, {"step": "CH* → C* + H*", "times": "1/2", "rev-vdW-DF2": [0.28, 1.03, 3.5, 5.2, 6.4], "r²SCAN+rVV10": [0.17, 0.98, 3.9, 5.6, 6.8], "optB88-vdW": [0.35, 1.09, 2.8, 4.6, 5.9], "RPBE": [0.37, 1.1, 2.7, 4.5, 5.9], "bonds_at_the_saddle": "C–H 1.61 Å", "log10_prefactor": 14.2}, {"step": "CH* + C* → CHC*", "times": "3/2", "rev-vdW-DF2": [0.45, 1.33, -1.1, 1.3, 3.1], "r²SCAN+rVV10": [0.57, 1.42, -2.1, 0.5, 2.4], "optB88-vdW": [0.45, 1.31, -1.0, 1.5, 3.2], "RPBE": [0.42, 1.3, -0.8, 1.6, 3.3], "bonds_at_the_saddle": "C–C 2.29 Å", "log10_prefactor": 13.0}, {"step": "CHC* → C2* + H*", "times": "3/2", "values": "as above"}, {"step": "2 H* → H2*, with no saddle by assumption", "times": "7/2", "note": "Many starts of H2* fell apart as they relaxed on the learned potential PET-MAD, so the simulation lets it split and rejoin with no saddle, beside any path that has one. DFT didn't test that.", "reaction_energy_eV": {"rev-vdW-DF2": 0.57, "r²SCAN+rVV10": 0.62, "optB88-vdW": 0.53, "RPBE": 0.53}}, {"step": "H2* → H2(g)", "times": "7/2", "rev-vdW-DF2": [0.47, 0.47, 9.4, 10.2, 10.7], "r²SCAN+rVV10": [0.65, 0.65, 7.4, 8.6, 9.3], "optB88-vdW": [0.39, 0.39, 10.3, 10.9, 11.3], "RPBE": [0.22, 0.22, 12.0, 12.3, 12.6], "log10_prefactor": 14.3}, {"step": "Rh* → Rh(s)", "values": "as above"}]}, "by_thermodynamics": {"about": "Each reactant's most favourable overall reaction by itself or with the film, whatever its rate, among the calculated solids and this network's gases, by rev-vdW-DF2's free energy at 300 °C.", "Rh(C2H4)2(acac)": {"reaction": "Rh(C2H4)2(acac)(g) → Rh(s) + 17/4 C(s) + CO2(g) + 15/4 CH4(g)", "electronic energy, and free energy at 200, 300 and 400 °C with each gas at 1 bar, in eV": {"rev-vdW-DF2": [-3.92, -6.36, -6.82, -7.26], "r²SCAN+rVV10": [-3.89, -6.33, -6.79, -7.23], "optB88-vdW": [-3.87, -6.32, -6.78, -7.22], "RPBE": [-3.81, -6.25, -6.71, -7.15]}, "agreement": "The functionals agree on the sign at 300 °C, where they differ by up to 0.11 eV, or 2% of its mean size."}, "(CH3)3CNH2": {"reaction": "(CH3)3CNH2(g) → 5/4 C(s) + 1/2 N2(g) + 11/4 CH4(g)", "electronic energy, and free energy at 200, 300 and 400 °C with each gas at 1 bar, in eV": {"rev-vdW-DF2": [-0.53, -2.19, -2.48, -2.77], "r²SCAN+rVV10": [-0.49, -2.15, -2.44, -2.73], "optB88-vdW": [-0.62, -2.29, -2.58, -2.87], "RPBE": [-0.92, -2.58, -2.88, -3.17]}, "agreement": "The functionals agree on the sign at 300 °C, where they differ by up to 0.44 eV, or 17% of its mean size."}}, "decomposition_in_the_gas": {"method": "Single points in Gaussian bases in our DFT code, on PBE0-D3(BJ) structures, for the single steps that a search with the learned potential OrbMol-v2 found likeliest. Saddles have transition-state theory's rates, and bonds that break without one a ceiling, from rejoining at every collision. The rates are for 10 Pa of the vapour in 100 Pa of N2, and are forward ones alone, so less is lost where the products rejoin. Surfaces, chains and routes of several steps aren't counted, and can be far faster. Against 5 measured rates of silanes' and aluminium alkyls' eliminations at high pressure, the rates were off by a mean factor of 18.1 in ωB97M-V, 19.8 in PBE0-D3(BJ) and 86.0 in r²SCAN-D4. As free-energy barriers, in ωB97M-V, 8 differences between them of over 0.2 eV (0.68 on average) were 29% off, and 100% had the right sign. So ωB97M-V missed our pass mark (tenfold, with differences under 50% off and 85% right in sign). No transition metal's rate was checked, nor the slowing at low pressure. These rates aren't in the simulation.", "Rh(C2H4)2(acac)": {"fastest_at_400_°C": "Rh(C2H4)2(acac) → Rh(C2H4)(acac) + C2H4", "log10 of a ceiling on the calculated channels' forward rate per second at 200, 300 and 400 °C": {"ωB97M-V": [1.4, 4.4, 6.1], "PBE0-D3(BJ)": [0.0, 3.3, 5.5], "r²SCAN-D4": [-1.6, 2.0, 4.5], "ωB97M(2)": [-1.4, 2.2, 4.6], "CCSD(T)": [-1.0, 2.5, 4.9]}}, "(CH3)3CNH2": {"fastest_at_400_°C": "(CH3)3CNH2 → CH3C(CH3)NH2 + CH3", "log10 of a ceiling on the calculated channels' forward rate per second at 200, 300 and 400 °C": {"ωB97M-V": [-17.9, -11.6, -7.0], "PBE0-D3(BJ)": [-16.1, -9.9, -5.6], "r²SCAN-D4": [-13.8, -7.9, -3.9], "ωB97M(2)": [-18.6, -12.3, -7.6], "CCSD(T)": [-18.3, -11.8, -7.1]}}}}, "simulated_growth": {"about": "Simulated every 25 °C. Growth is the metal's atoms a nm² in the last cycle, and counts from 0.15. It's unlimited, as in chemical vapour deposition, if it's over 30 or if a dose of the precursor by itself still deposits over a quarter as much after 200 to 1,900 s of it, on the shared steps, which lack any traps or routes that this cycle's add. That deposit may then still be changing, by tenfold or more. What one reactant deposits otherwise is named at about that share, and etching is a net loss of the metal. Such rates assume an endless supply of gas. Self-limited growth needn't be saturated, since the cycle may clear the residues that stop a reactant by itself. A window is where growth is self-limited, the metal's share of the deposit is within 9 at.% of the film's, the precursor doesn't go on depositing with its residues, and no foreign solid is named. One is named only if it's favoured at the end of every dose (in unlimited growth, of the precursor's), among the elements and the incomplete set of compounds, nearly all binary, that were calculated. The face also has to hold over one atom a nm² of each of its foreign elements, even if only in whole ligands, so a solid may be favoured within a window too. Of several, the one that gains most for each of its atoms is named, though another may be more stable. All four functionals put every checked deposition from a halide, a carbonyl or RuO4 too far uphill, by about half of its enthalpy's mean size, so a lack of growth, or etching, may be false even where they agree.", "doubt": "The precursor's carbon has no sink in the model's main runs, so any that stays shuts the face, and limits the growth by assumption. A lack of deposition by the precursor alone, or a window's upper end, is therefore no sign that it's stable. In the other limit, if its carbon can also become graphite with no barrier, which may be too easy, the precursor alone first goes on depositing at 150 °C in rev-vdW-DF2. Only bare C atoms and chains become graphite, so any other fragments can jam the face, and delay that by over 100 K.", "rev-vdW-DF2": {"outcomes": {"50 to 650 °C": "no growth of Rh, with solid C favoured"}, "°C": [100, 150, 200, 250, 300, 350, 400], "Rh in a cycle": [0, 0, 0, 0, 0, 0, 0], "Rh from the precursor alone, with no sink for its carbon": [0, 0, 0, 0, 0, 0, 0], "Rh from the precursor alone, if its residues can form solids, and its carbon graphite, with no barrier": [0.028, 0.38, 3.2, 44, 410, 2700, 13000], "C left in broken ligands by its first dose": [14, 13, 10, 9.7, 10, 10, 10], "at_400_°C_where_the_cycles_give_no_growth": {"left_on_each_nm2": {"C2*": 5.0, "C*": 0.64, "N*": 0.33, "CHC*": 0.18}, "most_limiting_step": "C2H2* → C2H2(g), in the dose and purge of (CH3)3CNH2. Its barrier on the bare face is 2.86 eV. Made ten times faster both ways, it raises the growth a few cycles later from 0.0044 to 0.084, the most of 28 tried that pile up no residue. Over the last 20 of 200 more cycles the mean growth is 0.084 with that haste, and 0.0044 without."}}, "r²SCAN+rVV10": {"outcomes": {"50 to 650 °C": "no growth of Rh, with solid C favoured"}, "°C": [100, 150, 200, 250, 300, 350, 400], "Rh in a cycle": [0, 0, 0, 0, 0, 0, 0], "Rh from the precursor alone, with no sink for its carbon": [0, 0, 0, 0, 0, 0.0064, 0.0066], "Rh from the precursor alone, if its residues can form solids, and its carbon graphite, with no barrier": [0.016, 0.027, 1.5, 25, 250, 1800, 8900], "C left in broken ligands by its first dose": [16, 15, 12, 12, 11, 11, 12], "at_400_°C_where_the_cycles_give_no_growth": {"left_on_each_nm2": {"C2*": 3.6, "N*": 1.7, "CH3C(C)C*": 1.5, "C*": 0.39}, "most_limiting_step": "C2H2* → C2H2(g), in the dose and purge of (CH3)3CNH2. Its barrier on the bare face is 3.15 eV. Made ten times faster both ways, it raises the growth a few cycles later from 0.0039 to 0.31, the most of 26 tried that pile up no residue. Over the last 20 of 200 more cycles the mean growth is 0.31 with that haste, and 0.0039 without."}}, "optB88-vdW": {"outcomes": {"50 to 400 °C": "no growth of Rh, with solid C favoured", "425 to 500 °C": "self-limited growth, with solid C favoured", "525 to 650 °C": "unlimited growth, with solid C favoured"}, "°C": [100, 150, 200, 250, 300, 350, 400], "Rh in a cycle": [0, 0, 0, 0, 0, 0, 0.094], "Rh from the precursor alone, with no sink for its carbon": [0, 0, 0, 0.0062, 0.011, 0.013, 0.017], "Rh from the precursor alone, if its residues can form solids, and its carbon graphite, with no barrier": [0.0087, 0.78, 13, 170, 1400, 8500, 39000], "C left in broken ligands by its first dose": [15, 13, 12, 11, 11, 11, 11], "at_400_°C_where_the_cycles_give_no_growth": {"left_on_each_nm2": {"C2*": 5.0, "C*": 0.99, "N*": 0.73}, "most_limiting_step": "C2H2* → C2H2(g), in the dose and purge of (CH3)3CNH2. Its barrier on the bare face is 2.71 eV. Made ten times faster both ways, it raises the growth a few cycles later from 0.094 to 3, the most of 29 tried that pile up no residue. Over the last 20 of 200 more cycles the mean growth is 3 with that haste, and 0.094 without."}}, "RPBE": {"outcomes": {"50 to 250 °C": "no growth of Rh", "275 to 650 °C": "no growth of Rh, with solid C favoured"}, "°C": [100, 150, 200, 250, 300, 350, 400], "Rh in a cycle": [0, 0, 0, 0, 0, 0, 0], "Rh from the precursor alone, with no sink for its carbon": [0, 0, 0, 0, 0, 0, 0], "Rh from the precursor alone, if its residues can form solids, and its carbon graphite, with no barrier": [0, 0, 0, 0, 0, 0, 0], "C left in broken ligands by its first dose": [0, 0, 0, 0, 0, 0, 0], "at_400_°C_where_the_cycles_give_no_growth": {"left_on_each_nm2": {"C*": 2.0}, "most_limiting_step": "The face is still slowly filling with C, of which the doses remove less than they bring."}}, "rev-vdW-DF2, if every adsorbate crowds every other": {"50 to 650 °C": "no growth of Rh, with solid C favoured"}}, "one_simulated_cycle": {"about": "Cycle 11 of rev-vdW-DF2's simulation at 400 °C, on each nm². Only the largest amounts are given.", "doses": [{"dose": "Rh(C2H4)2(acac)", "gases_given_off_less_taken_up": {"H2(g)": 0.17, "HCN(g)": 0.11, "C2H2(g)": 0.079, "C2H4(g)": 0.0089, "CO(g)": 0.0073}, "left_after_its_purge": {"C2*": 5.3, "C*": 0.72, "N*": 0.21, "CHC*": 0.066}}, {"dose": "(CH3)3CNH2", "gases_given_off_less_taken_up": {"H2(g)": 2.0, "C2H2(g)": 0.86, "(CH3)3CNH2(g)": -0.62, "HCN(g)": 0.51}, "left_after_its_purge": {"C2*": 5.0, "C*": 0.64, "N*": 0.33, "CHC*": 0.18, "CH3C(C)C*": 0.15, "CH*": 0.059}}]}, "simulated_window_up_to_400_°C": {"rev-vdW-DF2": "none", "r²SCAN+rVV10": "none", "optB88-vdW": "none", "RPBE": "none", "agreement": "No functional has one.", "rev-vdW-DF2, if every adsorbate crowds every other": "none"}}